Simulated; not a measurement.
{"property": "adsorption energy", "adsorbate": "N", "adsorbate_name": "nitrogen atom", "adsorbate_formula": "N", "surface": "bare wurtzite ZnO(10-10)", "series": ["Adsorption of single atoms on bare wurtzite ZnO(10-10), changing the element", "Adsorption of NHx on bare wurtzite ZnO(10-10), changing the number of H", "Adsorption of N on the bare nonpolar faces of hexagonal semiconductors, changing the compound", "Adsorption of N on bare oxides, changing the oxide", "Adsorption of N on wurtzite ZnO(10-10), changing how the surface is ended"], "definition": "The energy of the slab with one adsorbate, less those of the relaxed clean slab and the free adsorbate, so that a negative one means binding. It has no zero-point, thermal or spin–orbit term.", "method": "Plane-wave PAW DFT, with a dipole correction and Gaussian smearing of 0.01 eV, extrapolated to none. r²SCAN+rVV10 relaxed the slabs at a cutoff of 570 eV with the Γ point. rev-vdW-DF2, RPBE-D3, HSE06-D3 and ωB97M-V are self-consistent single points on those structures, at 510 eV (570 for ωB97M-V). D3 is the dftd3 library's, with zero damping for RPBE and Becke–Johnson damping for HSE06. The free adsorbate is in a box, at Γ. The DFT code's cutoffs are the middle of a smooth edge, and its single points have its search for lower electronic states. Its runs with the adsorbate are spin-polarised, with the total moment held.", "slab": "The slab was cut from the bulk crystal, with 4 bilayers, of which the lowest 2 are held. Its back is bare and relaxed. Its cell has 64 Zn and 64 O, and one adsorbate on one side, which is 0.75 per nm².", "search": "The learned potential PET-MAD with D3 proposed poses from 64 starts and 8 further moves. DFT took a few steps in 14 trials, starting with 1 or 3 unpaired electrons, and went on to relax 4. The search didn't look for reactions with the surface or for sites beneath it, which may lie lower. Starts were put in contact, so a barrier may lie between the gas and a structure here.", "known_errors": "Against 25 measured energies of small molecules on bare MgO, TiO₂ and ZnO, r²SCAN+rVV10 passed our check. It missed them by 0.12 eV on average (20% of their mean), always binding too strongly, and changes between like cases by 0.08 eV (23%). The other methods' errors in the energies were 9% in rev-vdW-DF2, 17% in RPBE-D3, 24% in HSE06-D3 and 19% in ωB97M-V. None of those adsorbates was a radical or a reactive fragment, so this case counts as unchecked. In 76 adsorptions of molecules on silicon and, less often, its oxide and nitride, mostly weak ones, the mean differences from our values corrected to CCSD(T) were 8% (0.05 eV) for r²SCAN+rVV10, 10% for rev-vdW-DF2, 12% for ωB97M-V, 15% for RPBE-D3 and 17% for HSE06-D3. In 70 random cases, two searches that were at least as thorough as this one differed by over 0.05 eV in five (by up to 1.2 eV, or about 50%), and in a sixth only one of them found a minimum with the molecule whole. So a lower structure is missed in a few per cent or more. In 25 cases, 1.3 to 2 times the area moved the energy by 0.02 eV on average (1%), and 0.19 at most. In 27 cases on nine crystalline faces, a slab half as thick again moved it by 0.01 eV on average (1%) and 0.08 at most, but on rutile TiO₂(110) the thickness moved it by up to 0.3 eV (12%).", "adsorption_energy_eV": {"r²SCAN+rVV10": -1.86, "rev-vdW-DF2": -2.36, "RPBE-D3": -2.3, "HSE06-D3": -1.83, "ωB97M-V": -1.66}, "the_same_from_half_of_N2_eV": {"r²SCAN+rVV10": 2.94, "rev-vdW-DF2": 2.79, "RPBE-D3": 2.75, "HSE06-D3": 3.08, "ωB97M-V": 3.35}, "in_r²SCAN+rVV10": {"geometry": {"about": "A bond here is a distance within 0.4 Å of the sum of two covalent radii, or 0.3 Å with H.", "binding": "It is bonded to 1 O and 3 Zn of the surface. Within the slab 3 Zn–O bonds opened and 1 Zn–O bond formed.", "bonds_to_the_surface": {"adsorbate N to surface O (which had bonds to 3 Zn)": {"ang": [1.33], "bond_index_ICOBI": [1.37]}, "adsorbate N to surface Zn (which had bonds to 3 O)": {"ang": [1.94], "bond_index_ICOBI": [0.45]}, "adsorbate N to surface Zn (which had bonds to 4 O)": {"ang": [2.04, 2.04], "bond_index_ICOBI": [0.23, 0.23]}}, "height_of_its_lowest_N_over_the_outermost_O_ang": -0.09, "largest_move_in_the_slab_but_for_H_ang": {"O": 1.53}, "shortest_distance_to_its_periodic_images_ang": 10.39}, "parts_of_the_energy_eV": {"straining_the_slab": 4.04, "joining_the_two_in_those_shapes": -5.9}, "rVV10's_term_within_the_whole_eV": -0.09, "bader_charges_e": {"net_on_the_adsorbate's_atoms": -0.61, "at_its_closest_bonds_before_and_after": {"surface O (which had bonds to 3 Zn)": [-1.25, -0.56], "surface Zn (which had bonds to 3 O)": [1.25, 1.15], "surface Zn (which had bonds to 4 O)": [1.29, 1.27]}}, "shift_of_the_vacuum_level_on_adsorption_eV": 0.04, "moments_muB": {"free_adsorbate": 3.0, "clean_slab": 0.0, "slab_with_the_adsorbate": 1.0, "of_which_on_the_adsorbate_by_hirshfeld": 0.37, "largest_on_an_atom_of_the_slab": {"O": 0.44}}, "vibrations": {"about": "Harmonic and unscaled. The slab is fixed but for atoms bonded to the adsorbate (unless 6.5 or more times as heavy as their partner), so some modes are partly the slab's. The zero-point change is with all of it fixed. The adsorbed list has only modes with over 12% of their kinetic energy on the adsorbate. Modes against the surface are rough, and those under 100 cm⁻¹ aren't listed.", "adsorbed_per_cm": [1125], "change_of_zero_point_energy_on_adsorption_eV": 0.1}, "other_relaxed_structures": [{"binding": "It is bonded to 1 O and 2 Zn of the surface. Within the slab 2 Zn–O bonds opened and 1 Zn–O bond formed.", "closest_bonds": ["adsorbate N to surface O (which had bonds to 3 Zn), 1.25 Å", "adsorbate N to surface Zn (which had bonds to 4 O), 2.08 Å"], "moment_muB": 3.0, "energy_from_the_same_zero_eV": null, "why_null": "It probably puts electrons in the slab's conduction band, for which Γ alone is too coarse."}, {"binding": "It has become NO (with O from the slab, bonded to the surface's Zn). Within the slab 3 Zn–O bonds opened.", "moment_muB": 3.0, "energy_from_the_same_zero_eV": null, "why_null": "It probably puts electrons in the slab's conduction band, for which Γ alone is too coarse."}], "structure": {"about": "In Å, from the slab's nearest atom, with z along the outward normal.", "cell_ang": [[12.903, 0.0, 0.0], [0.0, 10.392, 0.0], [0.0, 0.0, 26.0]], "adsorbate": ["N 0.00 -0.91 -0.98"], "nearest_atoms_of_the_slab": ["O 0.00 0.00 0.00", "Zn 0.00 -2.85 -1.09", "Zn -1.72 -0.51 -1.99", "Zn 1.73 -0.51 -1.99", "Zn 0.00 1.89 -0.99", "O -1.66 1.42 -2.00", "O 1.66 1.42 -2.00", "O -3.20 -1.23 -1.05", "O 3.20 -1.24 -1.05", "O 1.60 -1.24 -3.81", "O -1.61 -1.24 -3.81", "O -1.50 -3.79 -1.88", "O 1.50 -3.79 -1.88", "Zn 0.00 -0.57 -4.70", "Zn -3.19 -3.06 -1.35", "Zn 3.19 -3.06 -1.35"]}}, "orbital_levels_from_the_vacuum_eV": {"about": "A thin slab's edges differ from a thick crystal's, and may be those of either face. An empty level within 1.2 eV of the vacuum is left out.", "r²SCAN+rVV10": {"clean_slab_over_the_whole_zone": {"highest_filled": -5.9, "lowest_empty": -4.64}, "free_adsorbate": {"highest_filled": -8.85, "lowest_empty": -3.11}, "with_the_adsorbate_on_the_mesh": {"highest_filled": -5.33, "lowest_empty": -4.65, "shares_of_those_on_the_adsorbate": [0.29, 0.01]}}, "HSE06": {"clean_slab_over_the_whole_zone": {"highest_filled": -6.7, "lowest_empty": -4.16}, "free_adsorbate": {"highest_filled": -9.79, "lowest_empty": -2.74}, "with_the_adsorbate_on_the_mesh": {"highest_filled": -5.9, "lowest_empty": -4.15, "shares_of_those_on_the_adsorbate": [0.34, 0.0]}}}, "runs_below": "They are those on the slab with its adsorbate, and any that ran out of memory. The references' had like inputs, and are left out with their warnings. The first steps were stopped after six on purpose, which the DFT code can call a failure.", "run_times": ["search for poses with the learned potential PET-MAD-S 1.6.0 and D3 (129 atoms): 349 s on 16 vCPUs (AMD EPYC).", "r²SCAN+rVV10 first steps from several poses in the DFT code, 4 runs (129 atoms): 379 to 871 s each on 8 vCPUs (AMD EPYC).", "r²SCAN+rVV10 relaxation, 2 runs (129 atoms): 87 to 282 s each on 8 vCPUs (AMD EPYC).", "r²SCAN+rVV10 forces at displaced structures, for vibrations, in the DFT code (129 atoms): 3,083 s on 8 vCPUs (Intel Xeon).", "r²SCAN+rVV10 single point, 3 runs (129 atoms): 652 to 947 s each on 8 vCPUs (Intel Xeon).", "rev-vdW-DF2 and RPBE single points (129 atoms): 182 s on 8 vCPUs (AMD EPYC).", "HSE06 single point (129 atoms): 994 s on 8 vCPUs (AMD EPYC).", "run in the DFT code that needed more memory: 515 s on 8 vCPUs (AMD EPYC).", "ωB97M-V single point (129 atoms): 4,054 s on 16 vCPUs (Intel Xeon)."]}